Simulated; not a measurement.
{"material": "monolayer BiOI on PdTe₂", "family": "contacts to monolayer semiconductors", "design": {"channel": "BiOI", "contact": "PdTe2", "face": null}, "system": "monolayer BiOI on PdTe₂", "channel": "BiOI", "contact": "PdTe₂", "contact_structure": "1T", "contact_face": "(0001)", "method": "One unstrained sheet on a slab of the contact, relaxed in r²SCAN+rVV10 by our DFT code, with 0.1 eV of Gaussian smearing, from a structure that the learned potential PET-MAD had chosen and relaxed. The Fermi level and the electrostatic potential are from r²SCAN+rVV10 single points in our DFT code. The work of separation is from r²SCAN+rVV10 single points on the whole and its two parts, in our DFT code. The free sheet's HSE06 band edges, from our DFT code, with spin–orbit shifts from HSE06 runs with and without the coupling in our DFT code, are placed by the electrostatic potential at the sheet's innermost atoms. The values are the cells' weighted mean. The check against measurements used spin–orbit shifts from r²SCAN+rVV10 in VASP, and wasn't repeated with the shifts that are used here.", "check_against_measurements": {"summary": "Against published spectra of 18 monolayers on clean conductors (such as those of Bruix et al.), hole barriers were 0.20 eV off (root mean square, and 0.64 at worst), and the change from one channel to another 0.13 eV off, while three monolayer transistors' electron barriers (Xing et al. and Liu et al.) were 0.16 to 0.63 eV under the calculated ones. The change from one contact to another is much less sure: in those spectra it was 0.23 eV off, no better than predicting no change (0.20), and in devices, mostly of thicker flakes that were calculated as one sheet, it was 0.34 eV off against 0.42, a gain that rests on one laboratory's series, with only 5 of 14 large calculated changes measured at half their size or more. One more measured contact gave no result, as its relaxation didn't settle. A later comparison, with one spectrum each of MoSSe, WSSe, PtTe₂, phosphorene, arsenene and PbI₂ (such as that of Sakano et al.), was worse: their hole barriers were 0.38 eV off (0.73 for phosphorene), and a change of channel 0.41 eV, against 0.73 for predicting none. Beyond those, only the dichalcogenides of Mo and W, PtSe₂, InSe and GaSe were compared. The other properties, the metallic compounds and most of the other contacts weren't.", "properties": {"electron barrier": {"bar": "missed, with an error of 0.23 eV in a change of contact in spectra, against 0.20 for predicting no change, though it met the bar in devices and, over all the spectra, for a change of channel", "least_change_taken_as_resolved": "0.45 eV"}, "hole barrier": {"bar": "missed, with an error of 0.23 eV in a change of contact in spectra, against 0.20 for predicting no change, though it met the bar in devices and, over all the spectra, for a change of channel", "least_change_taken_as_resolved": "0.45 eV"}}, "failed": {"a barrier's change between two contacts, against spectra": "an error in a change of 0.23 eV, against a bar of 0.40 and 0.20 for predicting no change, though it beat that against devices"}}, "limits": "This is an ideal, clean and static contact to an undoped sheet, unlike a metal that is evaporated straight onto one. The free sheet's edges are moved rigidly, which leaves out the contact's screening of the gap and the mixing of their states. Barriers read from transistors can be far lower. Only pure Fe, Co and Ni have spin, and no charge density wave is looked for, though a contact's free top layer can relax into one. The sheet can shift one thin slab's work function by up to about 0.3 eV.", "caution": "Some of these results are doubtful; see the notes after them.", "definitions": "The electron barrier is the sheet's conduction edge less the Fermi level, and the hole barrier the Fermi level less its valence edge. The spacing is between the two facing planes of atoms. The work of separation parts the two without letting either relax.", "free_sheet": {"structure": "matlockite type", "lattice_A": [3.984, 3.984], "ionisation_energy_eV": 6.767, "electron_affinity_eV": 4.824}, "values": {"electron_barrier_eV": -0.167, "hole_barrier_eV": 2.11, "work_function_of_slab_underside_eV": 4.799, "vacuum_level_change_on_adding_sheet_eV": -0.11, "rigid_work_of_separation_J_per_m2": 0.231, "spacing_between_outer_planes_A": 3.635}, "cells": [{"contact_thickness": "2 layers", "contact_strains": [0.0314, -0.0368], "area_A2": 127.01, "weight": 1, "values": {"electron_barrier_eV": -0.167, "hole_barrier_eV": 2.11, "work_function_of_slab_underside_eV": 4.799, "vacuum_level_change_on_adding_sheet_eV": -0.11, "rigid_work_of_separation_J_per_m2": 0.231, "spacing_between_outer_planes_A": 3.635}, "largest_force_eV_per_A": 0.025, "structure_from_learned_potential": {"cell_A": [[3.984, 0.0, 0.0], [0.0, 31.876, 0.0], [0.0, 0.0, 31.854]], "symbols": ["Bi", "I", "Bi", "O", "O", "I", "Bi", "I", "Bi", "O", "O", "I", "Bi", "I", "Bi", "O", "O", "I", "Bi", "I", "Bi", "O", "O", "I", "Bi", "I", "Bi", "O", "O", "I", "Bi", "I", "Bi", "O", "O", "I", "Bi", "I", "Bi", "O", "O", "I", "Bi", "I", "Bi", "O", "O", "I", "Te", "Te", "Te", "Te", "Te", "Te", "Te", "Te", "Te", "Pd", "Pd", "Pd", "Pd", "Pd", "Pd", "Pd", "Pd", "Pd", "Te", "Te", "Te", "Te", "Te", "Te", "Te", "Te", "Te", "Te", "Te", "Te", "Te", "Te", "Te", "Te", "Te", "Te", "Pd", "Pd", "Pd", "Pd", "Pd", "Pd", "Pd", "Pd", "Pd", "Te", "Te", "Te", "Te", "Te", "Te", "Te", "Te", "Te"], "positions_A": [[3.254, 0.078, 22.996], [5.242, 2.07, 24.853], [5.242, 2.07, 20.553], [3.251, 2.072, 21.758], [5.238, 0.077, 21.76], [3.181, 0.068, 18.656], [3.252, 4.07, 22.992], [5.246, 6.057, 24.851], [5.241, 6.058, 20.552], [3.257, 6.059, 21.758], [5.25, 4.068, 21.756], [3.322, 4.079, 18.636], [3.254, 8.062, 22.989], [5.24, 10.043, 24.85], [5.242, 10.047, 20.543], [3.249, 10.05, 21.756], [5.241, 8.058, 21.756], [3.215, 8.086, 18.662], [3.252, 12.045, 22.983], [5.244, 14.024, 24.85], [5.241, 14.026, 20.531], [3.254, 14.025, 21.741], [5.245, 12.044, 21.749], [3.27, 12.044, 18.612], [3.254, 16.015, 22.981], [5.244, 18.003, 24.847], [5.241, 18.001, 20.537], [3.254, 18.001, 21.753], [5.245, 16.01, 21.749], [3.25, 16.032, 18.631], [3.252, 19.991, 22.982], [5.241, 21.984, 24.85], [5.242, 21.984, 20.536], [3.25, 21.981, 21.745], [5.245, 19.993, 21.749], [3.265, 19.963, 18.632], [3.255, 23.967, 22.987], [5.247, 25.966, 24.853], [5.243, 25.964, 20.55], [3.258, 25.96, 21.76], [5.243, 23.966, 21.752], [3.218, 23.96, 18.625], [3.253, 27.954, 22.997], [5.242, 29.956, 24.854], [5.241, 29.953, 20.562], [3.252, 29.953, 21.767], [5.251, 27.955, 21.762], [3.32, 27.942, 18.665], [2.422, 28.477, 15.076], [0.689, 24.936, 15.12], [2.89, 21.41, 15.148], [1.123, 17.826, 15.199], [3.335, 14.263, 15.167], [1.549, 10.701, 15.169], [3.788, 7.145, 15.089], [1.973, 3.638, 15.077], [0.263, 0.119, 15.061], [0.461, 27.254, 13.719], [2.697, 23.714, 13.748], [0.92, 20.161, 13.803], [3.137, 16.609, 13.816], [1.364, 13.051, 13.798], [3.568, 9.514, 13.773], [1.807, 5.972, 13.698], [3.998, 2.45, 13.694], [2.262, 30.794, 13.687], [2.476, 26.038, 12.372], [0.731, 22.482, 12.413], [2.936, 18.943, 12.453], [1.17, 15.4, 12.454], [3.38, 11.858, 12.43], [1.6, 8.334, 12.389], [3.825, 4.783, 12.334], [2.03, 1.252, 12.334], [0.295, 29.577, 12.341], [2.214, 28.334, 9.757], [0.443, 24.792, 9.757], [2.656, 21.25, 9.757], [0.885, 17.709, 9.757], [3.099, 14.167, 9.757], [1.328, 10.625, 9.757], [3.542, 7.084, 9.757], [1.771, 3.542, 9.757], [0.0, 0.0, 9.757], [0.295, 27.153, 8.392], [2.509, 23.612, 8.392], [0.738, 20.07, 8.392], [2.952, 16.528, 8.392], [1.181, 12.986, 8.392], [3.394, 9.445, 8.392], [1.623, 5.903, 8.392], [3.837, 2.361, 8.392], [2.066, 30.695, 8.392], [2.361, 25.973, 7.0], [0.59, 22.431, 7.0], [2.804, 18.889, 7.0], [1.033, 15.348, 7.0], [3.247, 11.806, 7.0], [1.476, 8.264, 7.0], [3.689, 4.722, 7.0], [1.918, 1.181, 7.0], [0.148, 29.514, 7.0]]}, "structure_after_dft": {"cell_A": [[3.984, 0.0, 0.0], [0.0, 31.876, 0.0], [0.0, 0.0, 31.854]], "symbols": ["Bi", "I", "Bi", "O", "O", "I", "Bi", "I", "Bi", "O", "O", "I", "Bi", "I", "Bi", "O", "O", "I", "Bi", "I", "Bi", "O", "O", "I", "Bi", "I", "Bi", "O", "O", "I", "Bi", "I", "Bi", "O", "O", "I", "Bi", "I", "Bi", "O", "O", "I", "Bi", "I", "Bi", "O", "O", "I", "Te", "Te", "Te", "Te", "Te", "Te", "Te", "Te", "Te", "Pd", "Pd", "Pd", "Pd", "Pd", "Pd", "Pd", "Pd", "Pd", "Te", "Te", "Te", "Te", "Te", "Te", "Te", "Te", "Te", "Te", "Te", "Te", "Te", "Te", "Te", "Te", "Te", "Te", "Pd", "Pd", "Pd", "Pd", "Pd", "Pd", "Pd", "Pd", "Pd", "Te", "Te", "Te", "Te", "Te", "Te", "Te", "Te", "Te"], "positions_A": [[3.252, 0.072, 22.995], [5.241, 2.071, 24.84], [5.243, 2.068, 20.556], [3.249, 2.07, 21.772], [5.237, 0.074, 21.772], [3.208, 0.07, 18.707], [3.248, 4.069, 22.991], [5.243, 6.061, 24.834], [5.238, 6.055, 20.549], [3.251, 6.058, 21.764], [5.246, 4.066, 21.767], [3.29, 4.072, 18.687], [3.25, 8.062, 22.978], [5.239, 10.046, 24.826], [5.244, 10.046, 20.53], [3.247, 10.049, 21.753], [5.238, 8.057, 21.758], [3.226, 8.072, 18.696], [3.248, 12.043, 22.967], [5.242, 14.024, 24.824], [5.24, 14.025, 20.518], [3.25, 14.024, 21.737], [5.242, 12.042, 21.746], [3.259, 12.04, 18.644], [3.25, 16.013, 22.966], [5.244, 18.0, 24.824], [5.241, 18.002, 20.522], [3.251, 18.0, 21.749], [5.241, 16.009, 21.745], [3.244, 16.028, 18.66], [3.25, 19.986, 22.969], [5.241, 21.98, 24.83], [5.246, 21.984, 20.53], [3.248, 21.982, 21.748], [5.244, 19.992, 21.75], [3.264, 19.972, 18.673], [3.252, 23.962, 22.979], [5.245, 25.962, 24.835], [5.241, 25.963, 20.543], [3.254, 25.96, 21.763], [5.24, 23.965, 21.756], [3.224, 23.961, 18.666], [3.249, 27.949, 22.989], [5.242, 29.953, 24.839], [5.243, 29.953, 20.56], [3.25, 29.953, 21.775], [5.248, 27.953, 21.768], [3.291, 27.946, 18.707], [2.41, 28.45, 14.994], [0.688, 24.914, 15.042], [2.882, 21.387, 15.068], [1.121, 17.806, 15.124], [3.332, 14.248, 15.096], [1.536, 10.674, 15.091], [3.777, 7.13, 15.01], [1.958, 3.612, 15.003], [0.243, 0.087, 14.978], [0.456, 27.227, 13.629], [2.701, 23.693, 13.665], [0.922, 20.14, 13.715], [3.14, 16.594, 13.734], [1.364, 13.035, 13.723], [3.56, 9.497, 13.683], [1.801, 5.952, 13.621], [3.987, 2.424, 13.614], [2.249, 30.766, 13.598], [2.485, 26.011, 12.293], [0.743, 22.464, 12.337], [2.949, 18.922, 12.373], [1.181, 15.384, 12.386], [3.388, 11.846, 12.359], [1.602, 8.313, 12.316], [3.823, 4.761, 12.27], [2.03, 1.228, 12.265], [0.288, 29.553, 12.264], [2.214, 28.334, 9.819], [0.443, 24.792, 9.819], [2.656, 21.25, 9.819], [0.885, 17.709, 9.819], [3.099, 14.167, 9.819], [1.328, 10.625, 9.819], [3.542, 7.084, 9.819], [1.771, 3.542, 9.819], [0.0, 0.0, 9.819], [0.295, 27.153, 8.468], [2.509, 23.612, 8.468], [0.738, 20.07, 8.468], [2.952, 16.528, 8.468], [1.181, 12.986, 8.468], [3.394, 9.445, 8.468], [1.623, 5.903, 8.468], [3.837, 2.361, 8.468], [2.066, 30.695, 8.468], [2.361, 25.973, 7.08], [0.59, 22.431, 7.08], [2.804, 18.889, 7.08], [1.033, 15.348, 7.08], [3.247, 11.806, 7.08], [1.476, 8.264, 7.08], [3.689, 4.722, 7.08], [1.918, 1.181, 7.08], [0.148, 29.514, 7.08]]}}], "notes_on_the_results": {"notes": ["the contact's top layer has distorted, by up to 0.08 Å, as in a charge density wave that fits this cell or by the sheet's pull, while the slab's bottom was held flat, so the barriers and the step in the vacuum level include any change that this makes in the contact", "in the slab's own method the sheet's conduction edge lies at −0.01 eV from the Fermi level, so with 0.1 eV of smearing electrons enter that band and hold the Fermi level there; the electron barrier uses HSE06's edge with its spin–orbit shift, which lies at −0.16 eV from that one", "a negative electron barrier means that there is none, and its size is overstated, by up to 0.16 eV, since in the slab's own method, which has no spin–orbit coupling, that band begins to fill so much later"]}, "run_times": ["starting structure from the learned potential PET-MAD (102 atoms): 33 s on 16 vCPUs (Intel Xeon).", "r²SCAN+rVV10 relaxation in our DFT code (102 atoms): 883 s on 60 vCPUs (AMD EPYC).", "r²SCAN+rVV10 single point in our DFT code (102 atoms): 221 s on 60 vCPUs (AMD EPYC).", "r²SCAN+rVV10 single points on the whole and its two parts in our DFT code (102 atoms): 420 s on 60 vCPUs (AMD EPYC).", "HSE06 run on the free sheet of BiOI for its spin–orbit shifts, without the coupling, started from r²SCAN, in our DFT code (6 atoms): 30 s on 16 vCPUs (Intel Xeon).", "HSE06 run on the free sheet of BiOI for its spin–orbit shifts, with the coupling, started from r²SCAN, in our DFT code (6 atoms): 369 s on 16 vCPUs (Intel Xeon)."]}